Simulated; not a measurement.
{"formula": "YSc2HfN4", "space_group": "P2/m", "property": "electric field gradients and quadrupole couplings", "method": {"name": "r²SCAN", "program": "dft", "known_error": "In our tests on 74 crystals, 83 quadrupole couplings of various elements lay typically 10% from the measured ones, and within 25% four times in five, though small ones can be far off."}, "notes": ["The gradients are for atoms at rest. Vzz is the tensor's principal value of largest size. A coupling is the size of eQVzz/h, for the isotope's tabulated quadrupole moment Q (Stone, IAEA, INDC(NDS)-0833, 2021). A site's number counts its element's sites in the structure's order.", "Spin–orbit coupling is left out, which can move the gradients at and beside Hf. In our tests it moved some heavy elements' by next to nothing, and Bi's in Bi₂Se₃ by over half."], "caution": "Some of these results are doubtful; see the notes after them.", "values": {"sites": {"Y": {"Vzz_1e21_V_per_m2": -2.03, "asymmetry": 0.14}, "Sc1": {"Vzz_1e21_V_per_m2": -0.55, "asymmetry": 0.74, "Vzz_axis": "at 55° to its shortest bond (to N)", "isotope": "45Sc", "quadrupole_coupling_size_MHz": 2.9, "highest_NQR_line_MHz": 0.586}, "Sc2": {"Vzz_1e21_V_per_m2": -0.53, "asymmetry": 0.46, "Vzz_axis": "along b", "isotope": "45Sc", "quadrupole_coupling_size_MHz": 2.84, "highest_NQR_line_MHz": 0.595}, "Hf": {"Vzz_1e21_V_per_m2": -4.8, "asymmetry": 0.36, "isotope": "177Hf", "quadrupole_coupling_size_MHz": 391, "highest_NQR_line_MHz": 82.7}, "N1": {"Vzz_1e21_V_per_m2": -1.12, "asymmetry": 0.01, "isotope": "14N", "quadrupole_coupling_size_MHz": 0.552, "highest_NQR_line_MHz": 0.415}, "N2": {"Vzz_1e21_V_per_m2": 1.03, "asymmetry": 0.05, "isotope": "14N", "quadrupole_coupling_size_MHz": 0.51, "highest_NQR_line_MHz": 0.389}}}, "structure": {"cell": {"a": 5.611, "b": 3.252, "c": 5.659, "beta": 109.42}, "sites": [["Y", "1a", 0, 0, 0], ["Sc", "1e", 0.5, 0.5, 0], ["Sc", "1g", 0.5, 0, 0.5], ["Hf", "1f", 0, 0.5, 0.5], ["N", "2m", 0.2495, 0, 0.7387], ["N", "2n", 0.2565, 0.5, 0.2655]], "relaxed_in": "r²SCAN", "starting_structure": "a calculated one from the Alexandria database"}, "ground_state": {"method": "r²SCAN", "program": "dft", "energy_above_hull_meV_per_atom": 50, "magnetic_order": "none"}, "notes_on_the_results": {"notes": ["At Y, Hf, N1 and N2, a coarser mesh of k-points may change the gradient by up to a quarter, or by 0.04 × 10²¹ V/m² where it is small."]}, "run_times": {"this_property": ["r²SCAN single point with electric field gradients, 2 runs (8 atoms): 15 s (1,936 k-points) and 20 s (3,888 k-points) on 16 vCPUs (AMD EPYC)."]}}